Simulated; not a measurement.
{"formula": "Ca6Ga2Sb", "space_group": "Immm", "property": "electric field gradients and quadrupole couplings", "method": {"name": "r²SCAN", "program": "dft", "known_error": "In our tests on 74 crystals, none a known magnet or with a U, 83 quadrupole couplings lay typically 10% from the measured ones, but small ones can be far off, and in four salts with nearly degenerate d orbitals Fe's Mössbauer splittings were mostly 1.6 to 3 times too large."}, "notes": ["The gradients are for atoms at rest. Vzz is the tensor's principal value of largest size. A coupling is the size of eQVzz/h, for the isotope's tabulated quadrupole moment Q (Stone, IAEA, INDC(NDS)-0833, 2021). A site's number counts its element's sites in the structure's order.", "Spin–orbit coupling is left out, which can move the gradients at and beside Sb. In our tests it moved some heavy elements' by next to nothing, and Bi's in Bi₂Se₃ by over half.", "The gradients are those of the magnetic state, whose order, uneven filling of the orbitals or slight distortion can give a site a gradient or an asymmetry that the structure's symmetry forbids. Where it makes a site's atoms differ, the largest is given. An NQR line leaves out the hyperfine field of that order, which would split it."], "caution": "Some of these results are doubtful; see the notes after them.", "structure": {"cell": {"a": 9.828, "b": 10.179, "c": 11.12}, "sites": [["Ca", "8l", 0, 0.2965, 0.2406], ["Ca", "8m", 0.1884, 0, 0.1663], ["Ca", "8n", 0.2739, 0.3186, 0], ["Ga", "4g", 0, 0.1561, 0], ["Ga", "4i", 0, 0, 0.3863], ["Sb", "2b", 0, 0.5, 0.5], ["Sb", "2d", 0.5, 0, 0.5]], "relaxed_in": "r²SCAN", "starting_structure": "a calculated one from the Alexandria database"}, "values": {"sites": {"Ca1": {"Vzz_1e21_V_per_m2": 1.86, "asymmetry": 0.87, "isotope": "43Ca", "quadrupole_coupling_size_MHz": 1.83, "highest_NQR_line_MHz": 0.361}, "Ca2": {"Vzz_1e21_V_per_m2": 1.15, "asymmetry": 0.58, "isotope": "43Ca", "quadrupole_coupling_size_MHz": 1.13, "highest_NQR_line_MHz": 0.234}, "Ca3": {"Vzz_1e21_V_per_m2": -3.87, "asymmetry": 0.29, "isotope": "43Ca", "quadrupole_coupling_size_MHz": 3.82, "highest_NQR_line_MHz": 0.811}, "Ga1": {"Vzz_1e21_V_per_m2": 11.5, "asymmetry": 0.1, "isotope": "69Ga", "quadrupole_coupling_size_MHz": 47.5, "highest_NQR_line_MHz": 23.8}, "Ga2": {"Vzz_1e21_V_per_m2": -5.61, "asymmetry": 0.25, "isotope": "69Ga", "quadrupole_coupling_size_MHz": 23.2, "highest_NQR_line_MHz": 11.7}, "Sb1": {"Vzz_1e21_V_per_m2": -2.0, "asymmetry": 0.28, "Vzz_axis": "along a", "isotope": "121Sb", "quadrupole_coupling_size_MHz": 26.3, "highest_NQR_line_MHz": 7.77}, "Sb2": {"Vzz_1e21_V_per_m2": -10.1, "asymmetry": 0.19, "Vzz_axis": "along a", "isotope": "121Sb", "quadrupole_coupling_size_MHz": 133, "highest_NQR_line_MHz": 39.7}}}, "ground_state": {"method": "r²SCAN", "program": "dft", "energy_above_hull_meV_per_atom": 79, "magnetic_order": "ferromagnetic", "kind_of_order_is_decided_in_this_method": false}, "notes_on_the_results": {"notes": ["At Sb2, a coarser mesh of k-points changes the gradient by 8%.", "By Löwdin's projections, Sb1's p orbital along the axis of Vzz holds 1.41 electrons, and the two across it 1.41 each on average; Sb2's p orbital along the axis of Vzz holds 1.43 electrons, and the two across it 1.30 each on average. These counts move charge from anions to cations, so they compare only between sites with like neighbours, and to about 0.03 electron. In our tests an imbalance of under 0.2 electron followed the gradient poorly.", "At Ca1, Ca2, Ca3, Ga1 and Ga2, a coarser mesh of k-points may change the gradient by up to a quarter, or by 0.04 × 10²¹ V/m² where it is small.", "Where the asymmetry is near 1, Vzz's sign and axis say little.", "The remaining notes are on the crystal's structure and ground state.", "The magnetic order is undecided, since the lowest states are too close to rank with confidence. DFT often gives a metal weak moments that the real one lacks, so this one's may not be real."]}, "run_times": {"this_property": ["r²SCAN single point with electric field gradients, 2 runs (18 atoms, spin-polarised): 82 s (192 k-points) and 4.2 min (7×7×7 k-mesh) on 16 vCPUs (Intel Xeon).", "r²SCAN single point (18 atoms, 192 k-points, spin-polarised): 2.1 min on 16 vCPUs (Intel Xeon).", "Together these used 2.1 vCPU-hours."]}}